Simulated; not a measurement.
{"formula": "DyPt8P2", "space_group": "C2/m", "property": "optical response and colour of a metal", "method": {"name": "r²SCAN", "program": "our DFT code", "known_error": "In our tests on 21 metals, its reflectance near 633 nm missed the measured one by 4 percentage points in the median, but by 19 to 28 in copper, TiN and AuAl₂, and in an earlier test by 38 in VN."}, "notes": ["The spectrum is that of independent particles, without local fields or spin–orbit coupling. The free electrons' damping isn't calculated, but taken as 0.1 eV. The transitions between bands are smeared by 0.1 eV, and their lifetimes, which would smooth peaks and dips, are left out.", "A reflectance is a flat surface's at normal incidence, and the colour is that of its mirror reflection in daylight. They and ε are means over polarisations. The film is free-standing and has that mean ε, and the sunlight is AM1.5G. The sphere is far smaller than the wavelength, and a value for a range is a mean over photon energy.", "The lowest plasmon is taken as the first energy at which ε₁ rises through zero with an ε₂ under 2, or under 5 if that zero is sharp. The strongest peak of energy loss can lie far higher. Over 8 eV ε₁ often grazes zero, so the plasmon can be many eV wide, and another zero could have counted. Its energy hasn't been tested against measurement.", "The remaining notes are on the crystal's structure and ground state.", "The ground state's values with spin–orbit coupling are our DFT code's without it, plus the changes that VASP finds in r²SCAN, since our DFT code can't add it with our PAW files that hold 4f electrons in the core."], "structure": {"cell": {"a": 11.897, "b": 4.015, "c": 9.368, "beta": 127.23}, "sites": [["Dy", "2a", 0, 0, 0], ["Pt", "4i", 0.0238, 0, 0.3695], ["Pt", "4i", 0.2807, 0, 0.9164], ["Pt", "4i", 0.3226, 0, 0.6542], ["Pt", "4i", 0.3329, 0, 0.3464], ["P", "4i", 0.4422, 0, 0.2102]], "relaxed_in": "r²SCAN", "starting_structure": "a calculated one from the Materials Project"}, "values": {"unscreened_plasma_energy_of_free_electrons_eV": 3.72, "least_unscreened_plasma_energy_over_polarisations_eV": 3.21, "polarisation_of_plasmon_and_onset": "in the direction in which the crystal conducts best", "lowest_plasmon_eV": 19.74, "interband_onset_eV": null, "reflectance_percent": {"450 nm": 53, "550 nm": 56, "633 nm": 58, "650 nm": 59}, "permittivity_at_633_nm": {"ε1": -2.9, "ε2": 22}, "interband_ε2": {"0.5 eV": 76, "0.75 eV": 54, "1 eV": 39, "1.25 eV": 30, "1.5 eV": 28, "2 eV": 21, "3 eV": 12, "5 eV": 7.6}, "plasmonic_quality_−ε1/ε2_at_633_nm": 0.13, "colour_CIELAB": {"L*": 80, "a*": 0, "b*": 3, "C*": 3}, "sunlight_absorbed_by_an_opaque_piece_percent": 40, "daylight_through_a_10_nm_film_percent": 22, "width_of_hyperbolic_range_eV": 0.0, "absorption_of_a_small_sphere_in_water_um2_per_um3": {"400 to 700 nm": 16, "700 to 1350 nm": 4.6}, "mean_interband_ε2_from_800_to_2500_nm": 43}, "ground_state": {"method": "r²SCAN", "program": "our DFT code", "energy_above_hull_meV_per_atom": 0, "magnetic_order_without_4f_moments": "none"}, "notes_on_the_results": {"notes": ["Our DFT code found the electrons' ground state again for the spectrum, with its own PAW datasets, at the structure that an earlier build had relaxed. The spectrum's ε₁ includes, at each photon energy, the part from the empty bands above those that are summed, and from the atoms' cores where their datasets allow that.", "The free electrons' plasma energy is 3.72 eV (4.1 at 18° from a, 3.8 along b and 3.2 at 55° from c). The plasmon is given for light polarised in the direction in which the crystal conducts best. That polarisation's ε₁ first rises through zero at 3.87 eV, but with an ε₂ of 8.4 that is too damped to count as a plasmon. The lowest zero that is sharp, or has little loss, is the plasmon at 19.74 eV.", "For light polarised in the direction in which the crystal conducts best, the ε₂ of the transitions between bands is already over 1 at 0.3 eV, the lowest energy that is looked at, so no onset is given. A clear window, in which it stays under 1 just above the plasmon, is looked for only where the plasmon lies under 5 eV.", "At 633 nm, by axis, ε is −7.7 + 21i at 18° from c, −2.4 + 22i along b and 1.3 + 23i at 55° from a. Depending on the polarisation, the reflectance runs from 56 to 62%, a contrast of 7 points by the unrounded values.", "The absorption of a small sphere of it in water has no strong, clear peak between 0.5 and 5 eV, but rises to 53 μm² per μm³ by 5 eV. The sphere's plasmon needs ε₁ near −3.5 and a small ε₂.", "From 6.17 eV to 8 eV, the highest that is looked at, ε₁ is negative for one polarisation and positive for another, and that is the widest of several such stretches. But to count as hyperbolic it has to be larger in size than ε₂ in both, and no such range is 0.05 eV wide. Within that stretch it comes nearest at 7.68 eV, where ε is −0.67 + 6.0i nearly perpendicular to the bc plane and 0.97 + 6.5i at 7° from c.", "The 4f electrons of Dy are held in the core, so their absorption is missing.", "ε₁ only grazes zero at the plasmon of 19.74 eV, so a small change in ε₁ would remove that crossing. From 19.54 eV, where it turns negative, up to the plasmon, it stays within 0.03 of zero.", "The remaining notes are on the crystal's structure and ground state.", "Dy is calculated as trivalent, with its 4f electrons held in the core, so their moment and levels are left out. For the structure and ground state, its PAW file is pslibrary's, regenerated with an added f projector that was set by agreement with VASP."]}, "run_times": {"this_property": ["Our DFT code, r²SCAN single point with independent-particle optics (11 atoms, 375 k-points, 100 empty bands, k·p interpolation between the k-points): 58 s on 16 vCPUs (Intel Xeon)."]}}